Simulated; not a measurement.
{"material": "amorphous Ge₃₆As₂₈Te₂₆S₁₀", "family": "selector and phase-change alloys", "design": {"base": "Ge", "second": "S", "second_percent": 10, "third": "Te", "third_percent": 26, "fourth": "As", "fourth_percent": 28}, "nominal_atomic_percent": {"As": 28.0, "Ge": 36.0, "S": 10.0, "Te": 26.0}, "method": "One cell of this glass, which learned potentials quenched from the melt and DFT then relaxed. One cell's values scatter about the glass's. The melts were cooled under a load, which was chosen to bring six trial glasses near their measured densities. So fast a quench leaves more disorder than a real glass has, and the composition may really crystallise or unmix. VASP then calculated the cells in r²SCAN+rVV10 at one k-point, without spin. A learned potential proposes how the ions follow a strain or a field, and directions in which it slides are pinned. That can leave one cell's modulus a fifth too high. The moduli are Voigt's averages, an upper bound. Neighbours are counted within 0.4 Å of the sum of their covalent radii but not across four-membered rings, and their means are over the atoms. The mean bond length averages each kind of bond's median. The formation energy is from the elements' crystals and molecules, with no correction. The electrons' responses are plain r²SCAN's. The spectrum is of independent electrons on a finer mesh, with the empty bands raised by HSE06's shift. Tauc's line is fitted where α is 100,000 to 400,000 per cm. The index is at 1550 nm, from that spectrum alone. The index leaves out the defects' absorption, below the Tauc gap or under 0.25 eV in r²SCAN. A nearly gapless cell's index can be a fifth from the others'.", "check_against_measurements": {"summary": "Against measurements on chalcogenide films and glasses, this method's mean error, and its root-mean-square error in a change, were: density 3% low and 4% (32 cases, and 1 with no value); Young's modulus 14% low and 20% (32 cases); index 7% high and 11% (18 cases); dielectric constant κ 4% high and 24% (8 cases, and 2 with no value); Tauc gap 22% low and 29% (27 cases). Over amorphous materials of all sorts, they were 1% high and 2% for 50 bond lengths, and 1% high and 13% for 53 coordination numbers. Between like materials the Tauc gap did no better than predicting no change. There were too few cases to judge dielectric constant κ. No formation energy or thermal conductivity was compared.", "properties": {"density": {"bar": "met", "least_change_taken_as_resolved": "10%"}, "Young's modulus": {"bar": "missed, with an error in a change of 20%, against a bar of 13% and 44% for predicting no change", "least_change_taken_as_resolved": "22%"}, "refractive index": {"bar": "missed, with an error in a change of 11%, against a bar of 3.5% and 22% for predicting no change", "least_change_taken_as_resolved": "13%"}, "mean bond length": {"bar": "missed, with an error in a change of 2.7% among films, against a bar of 2% and 22% for predicting no change", "least_change_taken_as_resolved": "4%"}, "mean coordination number": {"bar": "missed, with an error in a change of 13% (15% among films), against a bar of 10% and 69% for predicting no change", "least_change_taken_as_resolved": "17%"}}, "failed": {"Tauc gap, between like materials": "an error in a change of 29%, against a bar of 9% and 24% for predicting no change"}}, "atoms_in_the_cell": {"As": 28, "Ge": 36, "S": 10, "Te": 26}, "density_g_per_cm3": 5.09, "youngs_modulus_gpa": 33.536, "mean_coordination": 3.04, "mean_bond_length_angstrom": 2.55, "formation_energy_ev_per_atom": 0.044, "refractive_index": 4.702, "tauc_gap_ev": 0.32, "bulk_modulus_gpa": 24.349, "shear_modulus_gpa": 13.199, "hse06_gap_between_levels_at_gamma_ev": 0.692, "failures": ["It gave no response to a field. Its Born charges missed their sum rule by over 0.1 e an atom, as a stalled run's can, and it is left out."], "structure_from_the_learned_potential": {"cubic_cell_side_angstrom": 13.895, "positions_angstrom": {"As": [[6.772, 7.7, 6.482], [12.827, 13.446, 9.817], [0.137, 11.266, 10.595], [0.607, 5.97, 11.441], [0.333, 8.857, 3.577], [5.793, 6.899, 2.208], [1.724, 4.939, 8.17], [5.616, 9.309, 1.974], [1.683, 10.355, 8.912], [9.246, 2.203, 6.436], [2.379, 7.632, 2.899], [12.383, 4.76, 10.983], [8.211, 6.996, 2.3], [12.296, 13.233, 7.393], [4.917, 6.607, 5.251], [13.891, 5.986, 1.194], [0.218, 10.629, 6.911], [4.907, 0.36, 13.685], [12.544, 5.394, 4.63], [0.753, 8.353, 5.961], [2.885, 12.524, 8.363], [2.292, 4.358, 10.542], [12.559, 7.122, 2.891], [10.579, 3.418, 2.122], [0.788, 7.024, 9.194], [13.226, 2.116, 2.241], [2.117, 12.006, 6.045], [7.213, 9.939, 0.097]], "Ge": [[6.897, 11.473, 8.397], [4.68, 5.103, 11.166], [5.418, 6.028, 13.561], [3.954, 5.805, 7.464], [9.386, 8.593, 0.428], [12.677, 9.041, 11.162], [5.443, 11.924, 5.182], [7.591, 5.487, 7.153], [12.537, 7.181, 6.29], [6.469, 1.872, 1.059], [2.26, 1.868, 11.033], [11.943, 10.835, 0.247], [7.191, 11.896, 1.624], [8.568, 7.23, 4.79], [5.933, 3.176, 10.014], [1.227, 0.306, 9.226], [10.02, 3.32, 8.517], [0.926, 4.009, 2.335], [11.915, 4.75, 0.526], [8.389, 4.52, 1.902], [1.656, 10.812, 0.531], [0.537, 0.424, 0.943], [12.281, 6.42, 8.644], [11.671, 1.595, 6.442], [9.255, 13.54, 4.431], [4.29, 0.998, 6.979], [1.25, 0.381, 5.537], [10.167, 8.058, 8.355], [10.145, 1.99, 13.83], [10.095, 11.38, 10.147], [6.018, 8.99, 11.821], [8.113, 0.385, 7.696], [2.569, 1.381, 13.569], [3.302, 9.067, 1.131], [7.653, 1.18, 10.06], [12.983, 0.961, 4.422]], "S": [[7.202, 7.074, 12.546], [6.395, 0.096, 6.11], [9.11, 5.139, 5.501], [10.517, 10.209, 1.817], [13.753, 9.472, 0.185], [4.388, 1.475, 10.371], [5.3, 10.557, 7.061], [1.249, 1.687, 7.441], [11.74, 9.736, 9.041], [10.834, 10.034, 12.307]], "Te": [[4.718, 12.697, 1.877], [3.407, 7.851, 12.787], [8.154, 9.469, 9.794], [10.784, 6.21, 12.571], [3.389, 1.427, 4.473], [2.192, 12.027, 12.149], [5.363, 11.968, 10.53], [13.035, 2.908, 12.87], [8.595, 0.266, 1.619], [7.933, 11.117, 4.07], [3.038, 3.705, 0.833], [3.775, 8.898, 4.76], [10.576, 8.837, 5.524], [5.573, 3.583, 7.24], [7.683, 3.595, 13.323], [11.716, 12.673, 3.746], [5.021, 7.105, 9.447], [10.152, 1.689, 10.518], [1.237, 12.393, 2.547], [8.63, 5.297, 9.533], [1.172, 4.603, 4.862], [9.8, 12.266, 7.366], [12.554, 3.646, 7.974], [12.349, 13.34, 13.476], [7.681, 12.975, 11.651], [6.46, 3.332, 3.25]]}}, "structure_relaxed_by_dft": {"cubic_cell_side_angstrom": 13.967, "positions_angstrom": {"As": [[6.919, 7.209, 6.424], [13.042, 13.68, 9.86], [0.057, 11.529, 10.819], [0.504, 5.764, 11.571], [0.154, 8.769, 3.831], [5.841, 6.963, 2.249], [1.621, 5.172, 8.277], [5.572, 9.377, 2.149], [1.483, 10.458, 9.074], [9.434, 2.247, 6.419], [2.236, 7.623, 3.053], [12.259, 4.935, 10.675], [8.272, 7.1, 2.214], [12.334, 13.077, 7.545], [4.866, 6.43, 5.324], [13.96, 6.076, 1.436], [0.142, 10.635, 6.963], [4.844, 0.304, 13.809], [12.636, 5.201, 4.915], [0.689, 8.262, 6.197], [2.768, 12.43, 8.354], [2.288, 4.352, 10.55], [12.481, 6.982, 3.169], [10.788, 3.488, 2.07], [0.966, 7.216, 9.532], [13.265, 2.112, 2.39], [2.108, 11.935, 6.01], [7.068, 10.004, 0.205]], "Ge": [[7.022, 11.18, 8.336], [4.704, 5.175, 11.263], [5.455, 6.073, 13.753], [3.909, 5.791, 7.592], [9.4, 8.722, 0.294], [12.589, 9.215, 10.958], [5.677, 11.992, 5.115], [7.864, 4.781, 6.615], [12.521, 7.053, 6.617], [6.746, 1.881, 0.68], [2.307, 1.87, 11.17], [12.077, 10.822, 0.212], [7.062, 12.052, 1.584], [8.702, 7.171, 4.694], [5.898, 3.188, 10.103], [1.358, 0.37, 9.267], [10.221, 3.371, 8.513], [0.905, 4.021, 2.463], [12.109, 4.823, 0.46], [8.587, 4.6, 1.864], [1.734, 10.861, 0.516], [0.498, 0.391, 1.082], [12.435, 6.962, 9.193], [11.765, 1.337, 6.678], [9.217, 0.032, 3.813], [4.154, 0.873, 6.931], [1.181, 0.285, 5.596], [10.311, 8.405, 8.558], [10.46, 2.192, 13.764], [9.967, 11.753, 10.328], [5.798, 9.135, 12.007], [8.069, 0.566, 7.587], [2.505, 1.404, 13.741], [3.259, 9.086, 1.32], [7.669, 1.289, 9.986], [12.979, 0.981, 4.576]], "S": [[7.101, 7.289, 12.623], [6.401, 0.149, 6.049], [9.603, 5.16, 4.978], [10.666, 10.151, 1.788], [13.918, 9.519, 0.092], [4.541, 1.557, 11.019], [5.695, 10.329, 6.757], [1.445, 1.686, 7.429], [11.64, 10.286, 9.086], [10.872, 10.135, 12.384]], "Te": [[4.815, 13.223, 2.257], [3.362, 7.751, 13.077], [8.187, 9.557, 10.157], [10.88, 6.273, 12.623], [3.245, 1.42, 4.43], [2.399, 12.062, 12.225], [5.321, 12.464, 9.847], [13.149, 2.898, 12.957], [8.802, 13.961, 0.957], [8.118, 11.425, 3.939], [2.999, 3.741, 0.904], [3.699, 8.754, 4.954], [10.652, 8.781, 5.629], [5.2, 3.399, 7.488], [8.073, 3.8, 13.255], [11.645, 12.809, 3.876], [5.064, 7.137, 9.491], [10.164, 1.668, 10.505], [1.144, 12.303, 2.584], [8.786, 5.422, 9.148], [1.305, 4.697, 4.959], [9.409, 12.275, 7.586], [12.764, 3.351, 8.001], [12.409, 13.391, 13.657], [7.448, 13.192, 11.568], [6.704, 3.15, 3.009]]}}, "run_times": ["melt and quench on a learned NEP in LAMMPS, and an anneal on PET-MAD-S 1.6, 6 runs (100 atoms): 982 to 1,642 s each on 4 vCPUs (AMD EPYC, Intel Xeon).", "r²SCAN+rVV10 relaxation in VASP, 6 runs (100 atoms): 385 to 1,311 s each on 16 vCPUs (AMD EPYC).", "r²SCAN response to a field in VASP, 4 runs (100 atoms): 1,764 to 3,359 s each on 16 vCPUs (AMD EPYC, Intel Xeon).", "r²SCAN+rVV10 force constants in VASP, 3 runs (100 atoms): 474 to 574 s each on 16 vCPUs (AMD EPYC, Intel Xeon).", "r²SCAN+rVV10 elastic constants in VASP, 6 runs (100 atoms): 469 to 994 s each on 16 vCPUs (AMD EPYC).", "HSE06 levels in VASP, 4 runs (100 atoms): 164 to 187 s each on 16 vCPUs (AMD EPYC, Intel Xeon).", "r²SCAN optical spectrum in VASP, 4 runs (100 atoms): 328 to 698 s each on 16 vCPUs (AMD EPYC, Intel Xeon)."]}